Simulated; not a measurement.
{"defect": "Ti in place of Ga", "passivant": "H", "place": "2.2 Å into the amorphous InGaZnO₄ from interface 1, amorphous InGaZnO₄ under amorphous Al₂O₃", "stack": "amorphous Al₂O₃ on amorphous InGaZnO₄", "series": ["H beside an impurity on one Ga site of amorphous InGaZnO₄ (at Ga3) in a stack of amorphous Al₂O₃ on amorphous InGaZnO₄, by the impurity"], "model": "The clean cell has 270 atoms and is 11.0 × 11.0 Å in the plane. It repeats 14 Å of amorphous InGaZnO₄ and 11 Å of amorphous Al₂O₃, with no vacuum. The periodic stack has 14 Å of amorphous InGaZnO₄ and 11 Å of amorphous Al₂O₃, with two abrupt interfaces and no hydrogen. Both glasses were melted and quenched together, with walls to keep their cations from mixing, on the learned potential NEP89, and then annealed on the learned potential PET-MAD, while a restraint kept the layers from polarising along the normal. This one was chosen from 8 that r²SCAN relaxed, by their energies, gaps, built-in fields and odd coordinations. r²SCAN aged it by keeping whichever of 630 local disturbances lowered it, and relaxed its atoms and its period at a fixed area. The disorder of so small a cell leaves a built-in field of about 0.4 V/nm in the amorphous InGaZnO₄, in r²SCAN. It is one model of many possible local structures.", "method": "Plane-wave PAW DFT in our DFT code, with waves that fade out about a cutoff of 510 eV and end at 561, the one k-point (¼, ¼, ¼) and 0.01 eV of Gaussian smearing. The meta-GGA r²SCAN and the screened hybrid HSE06 each relaxed all the atoms, at a fixed lattice. The learned potential PET-MAD, which knows no charge, relaxed 44 starts of the bare defect and 78 with the passivant, and proposed their forms. Rough neutral single points, and then the relaxed states' orbitals, suggested which charges could be stable with the Fermi level between about 0.0 and 2.9 eV on HSE06's scale below. No charge past ±4 was tried, nor past ±2 in a cell that differs from the clean one only by an O atom or an added H. r²SCAN relaxed the likeliest forms, and any that were built by rule, with the charge +3, +2, +1 or 0 when bare and +2, +1 or 0 with the passivant. In each charge that the bare defect or the passivated one held, it also relaxed any new form among the lowest two that another learned potential found from those forms and 32 or more distortions. For the bare and the passivated defect that search had two rounds, whose starts and forms are counted together, repeats included. The second had more and other distortions, and handed up to twice as many forms to r²SCAN. HSE06 relaxed the lowest of them, and further starts. Each charge's lowest state was then solved again with a free spin and a search for lower electronic states. A charge counts only if it stays at the defect, and its periodic images are removed by this study's own solution of Komsa and Pasquarello's model for layered dielectrics. The single points are only of the charges that HSE06 holds. So small a cell can't show a shallow level. A layer's band edges are calculated apart, in the same functional on a k-mesh, and lined up by the potential at its inner atoms. They are the bulk material's, and lack a thin layer's confinement, though a monolayer's are those of the lone sheet. A crystal's have r²SCAN's shift from spin–orbit coupling, which nothing else has, and a glass's lie in the tails of its bands. No energy has vibrations or temperature.", "known_errors": "Against 10 measured activation energies of H₂'s reaction with dangling bonds and of the H's loss, with zero-point terms, HSE06 was 0.35 eV off on average (16% of their size). That missed our marks, but beat predicting no change between like cases. The others' mean misses were: HISS 0.36 eV (17%), r²SCAN 0.39 eV (18%). At the Si and Ge of a channel, its barriers counted from H₂ in the gas were on average 0.33 eV too low (21%), and its energies to free an H atom 0.48 eV too high (18%). Some of the measured barriers count from H₂ dissolved in the oxide, which could move that first error by 0.1 eV (6%) either way. Those are all in Si, SiGe, SiC or SiO₂, and no other material's, passivant's or step's energy was checked. r²SCAN's anharmonic X–H stretches were on average 2.6% from 12 measured ones, some of them on free surfaces. That failed our check, as it did no better between like cases than predicting no change. Against 10 measured levels of dangling bonds at Si and SiC under SiO₂, HSE06 was 0.58 eV off on average (28% of the gap). That failed our check, as it did no better between like cases than predicting no change. On Si its +1/0 levels were on average 0.31 eV too low (28%), and its 0/−1 levels 0.13 eV too high (12%). On SiC those of a C adatom over a second-layer C, which may not be the measured centre, were 2.01 eV too high (62%). Against 46 measured levels of main-group defects in bulk crystals, placed in the middle of such stacks' channels, HSE06 gave a value for 43, and was 0.13 eV off on average (7% of the gap). That missed our marks, but beat predicting no change between like cases. Against 24 measured levels of transition metals placed likewise, HSE06 was 0.18 eV off on average (13% of the gap). That passed our check. Against 9 measured levels in insulators, which are less surely assigned, HSE06 gave a value for 7, and was 0.54 eV off on average (8% of the insulator's calculated gap), mostly too low. That missed our marks, but beat predicting no change between like cases. Against 36 measured valence offsets at insulators, HSE06 was 0.73 eV off on average (36% of their size), mostly too low. That missed our marks, but beat predicting no change between like cases. HSE06's isotropic hyperfine couplings were a median of 22% from 9 measured ones. That missed our marks, but beat predicting no change between like cases. This stack's HSE06 barrier for holes from amorphous InGaZnO₄ into amorphous Al₂O₃, as a mean over its interfaces, is 1.21 eV (127%) under one laboratory's measurement, and has the opposite sign, so which side's band edge is the higher is probably wrong here. A 4×4 k-mesh moved r²SCAN's formation energies of seven defects by up to 0.03 eV (about 1%) in a stack on Si that is 12 Å wide, and a Si vacancy's by 0.18 eV (about 5%) in one of 11 Å. The search for forms had one round unless the method says two, and it can miss a lower one, above all in a glass. After one round, a harder search put some charge over 0.1 eV lower in r²SCAN in 18 of 70 random defects, by 0.55 eV on average (19% of those formation energies) and up to 1.3. After two, a third round did so in 8 of 50 others, by 0.47 eV on average (23% of those formation energies) and up to 1.0. A state with fewer than two unpaired electrons had our DFT code's light search for lower electronic states, and its standard one lowered none of 180 such states. In 139 defects, VASP's r²SCAN levels on the same structures differed by 0.02 eV on average (0.8% of the first layer's HSE06 gap). In 73 cases drawn at random, a wider search from another seed found a passivated form over 0.1 eV lower in r²SCAN for 21, by up to 3.44 eV (74% of its binding energy). In 69 cases, VASP's r²SCAN binding energy on the same structures differed by 0.03 eV on average (0.5%).", "notes": ["The lone interstitial: In HSE06's charge +1 it brings the new bonds Ga18–O129, In24–O110, In24–O231, In37–O72, In37–O218, In39–O117, Zn41–O258, Zn43–O85, Zn44–O104 and O90–H271. In HSE06's charge +1 the stack has rebonded well beyond the defect, and an atom over 5 Å away has moved by over 1 Å. Its energy and levels include that rearrangement.", "In HSE06 the valence band of amorphous Al₂O₃ reaches into the gap of amorphous InGaZnO₄, to 0.41 eV, so a level or a Fermi level under that lies in that band.", "Bare: In charge +1 the atoms ended in different forms in HSE06 and r²SCAN, so part of their difference is one of structure.", "Bare: None of the other charges that were tried gave HSE06 a deep level in that range. This cell can't show a shallow level.", "With the passivant: Other charges were tried only in r²SCAN, which gave none that HSE06 took up. This cell can't show a shallow level."], "conventions": "Edges, levels and orbitals count from each functional's own valence edge of amorphous InGaZnO₄, where that layer comes nearest to the bare defect, though a lone interstitial inside that layer counts from the edge at its own place. A built-in field makes that edge vary with depth, which moves any energy that changes the charge. A binding energy is what it takes to remove the passivant, and a reaction energy is negative where passivation gives energy off. An energy at an edge or at mid-gap has the Fermi level there in amorphous InGaZnO₄, and each defect in its lowest held charge. Atoms keep their numbers in the clean stack, added ones follow those, and z runs across the layers. Each near atom is at its periodic image nearest the defect, so a bond may cross the cell's edge. An IAO charge is an atom's charge in our DFT code's intrinsic atomic orbitals.", "band_edges_eV": {"HSE06": {"amorphous InGaZnO₄": {"valence": 0.0, "conduction": 2.62}, "amorphous Al₂O₃": {"valence": 0.41, "conduction": 5.85}}, "HISS": {"amorphous InGaZnO₄": {"valence": 0.0, "conduction": 3.55}, "amorphous Al₂O₃": {"valence": 0.35, "conduction": 6.85}}, "TASK": {"amorphous InGaZnO₄": {"valence": 0.0, "conduction": 2.47}, "amorphous Al₂O₃": {"valence": 0.31, "conduction": 6.43}}, "r²SCAN": {"amorphous InGaZnO₄": {"valence": 0.0, "conduction": 1.51}, "amorphous Al₂O₃": {"valence": 0.38, "conduction": 4.75}}}, "binding_energy_eV": {"against a free H atom": {"at the valence edge": {"HSE06": 5.49, "HISS": 6.12, "r²SCAN": 4.61}, "at mid-gap": {"HSE06": 4.18, "HISS": 4.34, "r²SCAN": 3.85}, "at the conduction edge": {"HSE06": 2.87, "HISS": 2.57, "r²SCAN": 3.1}}}, "reaction_energy_at_mid-gap_eV": {"exchanging atoms with H₂ molecules": {"HSE06": -1.91, "HISS": -2.08}}, "effect on the gap of amorphous InGaZnO₄": {"bare, it has the charge +1 across the gap, as a fixed charge or an ionised donor; with the passivant, it has the charge +2 across the gap, as a fixed charge or an ionised donor": ["HSE06", "HISS", "r²SCAN"]}, "lowest_held_charges_as_the_Fermi_level_rises_through_that_gap": {"bare": {"HSE06": ["+1"], "HISS": ["+1"], "TASK": ["+1"], "r²SCAN": ["+1"]}, "passivated": {"HSE06": ["+2"], "HISS": ["+2"], "r²SCAN": ["+2"]}}, "charge_transition_levels_eV": {"bare": "No deep level was found.", "passivated": "No deep level was found."}, "agreement_of_the_functionals": {"spread_of_the_binding_energy_at_mid-gap": "0.49 eV, or 12% of HSE06's binding energy", "all_give_the_reaction_with_the_elements_one_sign": true, "all_give_one_effect_on_the_gap": true}, "bare_at_mid-gap_in_HSE06": [{"charge": "+1", "net_spin_moment_mu_B": 0, "atoms": [{"atom": "Ti271", "bonds_angstrom": {"O268": 1.714, "O103": 1.909, "O138": 1.936, "O266": 1.963, "O74": 2.017}, "iao_charge": 1.48}, {"atom": "Ga12", "bonds_angstrom": {"O83": 1.83, "O74": 1.833, "O119": 1.885, "O259": 1.908}, "bond_angles_degrees": [84.0, 96.7, 109.6, 111.9, 118.7, 127.1], "iao_charge": 1.1, "iao_charge_in_the_clean_stack": 1.11}, {"atom": "O268", "bonds_angstrom": {"Ti271": 1.714, "Al180": 1.907}, "bond_angles_degrees": [145.5], "iao_charge": -0.7, "iao_charge_in_the_clean_stack": -0.85}], "new_bonds_angstrom": {"O74–Ti271": 2.02, "O103–Ti271": 1.91, "O138–Ti271": 1.94, "O266–Ti271": 1.96, "O268–Ti271": 1.71}, "broken_bonds_angstrom": {"Ga12–O268": 2.46}, "largest_move_of_a_host_atom_angstrom": {"within 5 Å": 0.29, "beyond": 0.09}, "localised_orbitals": [{"eV": 4.68, "spin": "both", "filling": 0.0, "share_on_the_near_atoms": 0.73, "largest_shares": {"Ti271": 0.54}}, {"eV": 5.02, "spin": "both", "filling": 0.0, "share_on_the_near_atoms": 0.58, "largest_shares": {"Ti271": 0.4}}], "included_correction_for_periodic_images_eV": 0.07}], "passivated_in_HSE06": [{"charge": "+2", "net_spin_moment_mu_B": 0, "atoms": [{"atom": "Ti271", "bonds_angstrom": {"O268": 1.693, "O103": 1.907, "O138": 1.935, "O266": 1.999, "O74": 2.039}, "iao_charge": 1.51}, {"atom": "H272", "bonds_angstrom": {"O266": 0.979}, "iao_charge": 0.37}, {"atom": "Ga6", "bonds_angstrom": {"O224": 1.82, "O103": 1.87, "O85": 1.871, "O258": 1.952}, "bond_angles_degrees": [84.7, 92.4, 112.0, 117.8, 121.5, 122.9], "iao_charge": 1.07, "iao_charge_in_the_clean_stack": 1.07}, {"atom": "O266", "bonds_angstrom": {"H272": 0.979, "Ti271": 1.999, "Zn59": 2.086}, "bond_angles_degrees": [101.4, 126.4, 126.6], "iao_charge": -0.9, "iao_charge_in_the_clean_stack": -1.01}, {"atom": "Ga12", "bonds_angstrom": {"O74": 1.826, "O83": 1.833, "O119": 1.881, "O259": 1.905}, "bond_angles_degrees": [84.0, 96.9, 109.1, 111.1, 121.2, 126.3], "iao_charge": 1.11, "iao_charge_in_the_clean_stack": 1.11}, {"atom": "O268", "bonds_angstrom": {"Ti271": 1.693, "Al180": 1.906}, "bond_angles_degrees": [143.7], "iao_charge": -0.66, "iao_charge_in_the_clean_stack": -0.85}, {"atom": "Zn47", "bonds_angstrom": {"O246": 1.849, "O216": 1.965, "O226": 2.037, "O240": 2.132}, "bond_angles_degrees": [72.4, 96.8, 107.2, 116.9, 118.7, 134.9], "iao_charge": 1.54, "iao_charge_in_the_clean_stack": 1.54}], "new_bonds_angstrom": {"Ga6–O258": 1.95, "Zn47–O240": 2.13, "O74–Ti271": 2.04, "O103–Ti271": 1.91, "O138–Ti271": 1.93, "O266–Ti271": 2.0, "O266–H272": 0.98, "O268–Ti271": 1.69}, "broken_bonds_angstrom": {"Ga6–O266": 2.66, "Ga12–O268": 2.53, "Zn47–O266": 3.11}, "largest_move_of_a_host_atom_angstrom": {"within 5 Å": 0.9, "beyond": 0.17}, "localised_orbitals": [{"eV": 4.55, "spin": "both", "filling": 0.0, "share_on_the_near_atoms": 0.76, "largest_shares": {"Ti271": 0.58}}, {"eV": 4.81, "spin": "both", "filling": 0.0, "share_on_the_near_atoms": 0.49, "largest_shares": {"Ti271": 0.35, "O268": 0.05}}], "included_correction_for_periodic_images_eV": 0.21, "near_atoms_angstrom": {"O266": [0.74, -0.26, -0.22], "Ti271": [-0.7, 1.13, -0.23], "H272": [0.7, -1.13, 0.23], "O268": [-1.45, 0.89, 1.27], "O103": [-1.68, 0.16, -1.54], "O138": [0.9, 2.21, -0.24], "Ga6": [-0.52, -0.99, -2.45], "Zn47": [-1.09, -1.85, 1.72], "Zn59": [2.79, 0.08, -0.3], "O246": [-2.17, -1.93, 0.22], "O216": [0.8, -2.36, 1.56], "O224": [0.95, -0.11, -3.07], "O74": [-1.59, 2.96], "O226": [-0.85, -0.53, 3.25], "O85": [-0.49, -2.79, -1.95], "Al180": [-1.31, 1.26, 3.13], "O112": [3.19, -1.71, 0.15], "O62": [2.49, -0.66, 2.76], "Al179": [2.79, -2.17, 1.8], "Zn44": [0.05, 4.04, 0.17], "Zn41": [-2.72, 1.44, -2.65], "Ga12": [-2.79, 3.02, 1.06], "O259": [-1.9, 2.94, 2.74], "O258": [-0.95, -1.68, -4.23], "O240": [-1.84, -2.77, 3.5], "O119": [-4.41, 2.07, 1.16], "O83": [-3.43, 4.62, 1.69]}}], "hydrogen's_vibrations_in_r²SCAN": {"charge": "+2", "stretches_with_only_that_bond's_atoms_moving_per_cm": [{"bond": "O266–H272", "length_angstrom": 0.984, "with_H": {"harmonic": 3340, "anharmonic_fundamental": 3033}, "with_D": {"harmonic": 2431, "anharmonic_fundamental": 2271}}], "harmonic_modes_of_its_H_with_all_other_atoms_held_per_cm": [728, 1036, 3245], "their_zero_point_energy_eV": {"H": 0.31, "D": 0.22}}, "higher_forms_with_the_passivant": {"charge +2": {"HSE06": [{"eV_higher": 0.14, "net_spin_moment_mu_B": 0, "new_bonds_angstrom": {"Ga6–O258": 1.95, "In31–O106": 2.19, "In40–O206": 2.33, "O74–Ti271": 2.08, "O103–Ti271": 1.9, "O138–Ti271": 1.97, "O246–H272": 0.98, "O266–Ti271": 1.86, "O268–Ti271": 1.74}, "broken_bonds_angstrom": {"Ga6–O266": 2.71, "In31–O206": 2.83, "In40–O103": 3.47, "In40–O246": 3.34}}], "r²SCAN": [{"eV_higher": 0.18, "net_spin_moment_mu_B": 0, "new_bonds_angstrom": {"Ga6–O258": 1.94, "In31–O106": 2.22, "In40–O206": 2.34, "O74–Ti271": 2.09, "O103–Ti271": 1.91, "O138–Ti271": 1.99, "O246–H272": 0.98, "O266–Ti271": 1.87, "O268–Ti271": 1.75}, "broken_bonds_angstrom": {"Ga6–O266": 2.75, "In31–O206": 2.74, "In40–O103": 3.42, "In40–O246": 3.34}}, {"eV_higher": 0.39, "net_spin_moment_mu_B": 0, "new_bonds_angstrom": {"Ga6–O258": 1.91, "O74–H272": 1.0, "O103–Ti271": 1.94, "O138–Ti271": 1.94, "O266–Ti271": 1.7, "O268–Ti271": 1.79}, "broken_bonds_angstrom": {"Ga6–O266": 2.95, "Zn59–O266": 2.62}}, {"eV_higher": 0.59, "net_spin_moment_mu_B": 0, "new_bonds_angstrom": {"Ga6–O258": 1.92, "O74–Ti271": 2.42, "O74–H272": 0.98, "O103–Ti271": 1.92, "O138–Ti271": 1.94, "O266–Ti271": 1.75, "O268–Ti271": 1.77}, "broken_bonds_angstrom": {"Ga6–O266": 2.93}}, {"eV_higher": 0.64, "net_spin_moment_mu_B": 0, "new_bonds_angstrom": {"Ga1–O265": 1.94, "Ga6–O258": 1.95, "O74–Ti271": 2.18, "O81–H272": 1.06, "O103–Ti271": 1.94, "O138–Ti271": 1.98, "O266–Ti271": 1.8, "O268–Ti271": 1.76}, "broken_bonds_angstrom": {"Ga1–O81": 3.13, "Ga6–O266": 2.82}}, {"eV_higher": 0.91, "net_spin_moment_mu_B": 0, "new_bonds_angstrom": {"Ga6–O258": 1.97, "O74–Ti271": 2.05, "O103–Ti271": 2.02, "O132–Ti271": 2.03, "O138–Ti271": 1.94, "O266–Ti271": 1.87, "O268–Ti271": 1.99, "O268–H272": 0.97}, "broken_bonds_angstrom": {"Ga6–O266": 2.63, "In24–O132": 2.93}}]}}, "charges_tried_and_not_held_with_the_passivant": {"r²SCAN": {"+1": "an electron lay in the stack's own empty states, wholly or in part"}}, "run_times": ["r²SCAN relaxation in our DFT code, 54 runs (270 to 271 atoms): 71 to 1,556 s each on 16 vCPUs (AMD EPYC, Intel Xeon).", "search of the defect's forms with the learned potential PET-MAD, 6 runs (270 to 271 atoms): 454 to 687 s each on 16 vCPUs (AMD EPYC).", "r²SCAN single point with a search for lower states in our DFT code, 7 runs (270 to 271 atoms): 125 to 405 s each on 16 vCPUs (AMD EPYC, Intel Xeon).", "r²SCAN rough single points on the proposed forms in our DFT code, 14 runs (270 to 271 atoms): 89 to 216 s each on 16 vCPUs (AMD EPYC, Intel Xeon).", "relaxations with a learned potential, and not DFT, 11 runs (270 to 271 atoms): 9 to 23 s each on one shared H100.", "HSE06 relaxation in our DFT code, 7 runs (270 to 271 atoms): 16 to 95 s each on one H200.", "HSE06 single point with a search for lower states in our DFT code, 4 runs (270 to 271 atoms): 34 to 44 s each on one H200.", "HISS single point with a search for lower states in our DFT code (270 atoms): 52 s on one H200.", "HISS single point with a search for lower states in our DFT code (270 atoms): 63 s on one H100.", "TASK single point with a search for lower states in our DFT code, 2 runs (270 atoms): 129 to 232 s each on 16 vCPUs (AMD EPYC, Intel Xeon).", "HSE06 relaxation in our DFT code, 2 runs (271 atoms): 737 to 844 s each on 16 vCPUs (Intel Xeon).", "HSE06 single point with a search for lower states in our DFT code (271 atoms): 1,574 s on 32 vCPUs (Intel Xeon).", "HISS single point with a search for lower states in our DFT code (271 atoms): 1,633 s on 32 vCPUs (Intel Xeon).", "r²SCAN displacements of hydrogen in our DFT code (271 atoms): 1,410 s on 16 vCPUs (Intel Xeon)."]}